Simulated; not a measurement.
{"formula": "AcNpHfO6", "space_group": "P-31c", "property": "Mössbauer parameters", "of": {"nucleus": "237Np"}, "method": {"name": "r²SCAN", "program": "dft", "known_error": "In our tests its isomer shifts missed 6 measured ones by 6 mm/s on average, of a range of 92."}, "notes": ["The parameters are for atoms at rest. They are calculated with harder PAW data than usual. Velocities are for the γ ray of 59.54 keV. They are calculated without the U, on the structure and in the magnetic order that r²SCAN+U gave. The coupling is eQVzz, for the ground level's tabulated quadrupole moment Q of +3886 mb (Stone, IAEA, INDC(NDS)-0833, 2021).", "The isomer shift is against NpAl₂, from the density at the nucleus by a straight line that is fitted to the measured shifts of 6 sites. So few sites, of which only one is in a metal, make the known error itself unsure. The one of Np(VI) was missed by 16 mm/s when it was left out of the fit. We haven't compared this nucleus's calculated couplings with measured ones.", "Spin–orbit coupling is left out, which can move the gradients at and beside Np and Hf. In our tests it moved some heavy elements' by next to nothing, and Bi's in Bi₂Se₃ by over half.", "The gradients are those of the magnetic state, whose order, uneven filling of the orbitals or slight distortion can give a site a gradient or an asymmetry that the structure's symmetry forbids.", "The remaining notes are on the crystal's structure and ground state.", "The ground state's moments on neptunium are the spins alone, without the orbital moments that spin–orbit coupling brings. The real moments on neptunium, and their order, may be quite different, or they may vanish.", "With spin–orbit coupling a gap in r²SCAN+U is usually too narrow, so it needn't be nearer the real one than the gap without.", "r²SCAN+U can choose the wrong magnetic order, or give one to a crystal that really has none."], "caution": "The crystal's structure or ground state is in some doubt; see the notes after the results.", "values": {"sites": {"Np": {"isomer_shift_mm_per_s": -37, "quadrupole_coupling_mm_per_s": null}}}, "structure": {"cell": {"a": 5.656, "c": 10.466}, "sites": [["Ac", "2b", 0, 0, 0], ["Np", "2c", "1/3", "2/3", 0.25], ["Hf", "2d", "2/3", "1/3", 0.25], ["O", "12i", 0.007, 0.3715, 0.6427]], "relaxed_in": "r²SCAN+U (U = 1 eV on Np)", "starting_structure": "a calculated one from the Alexandria database"}, "ground_state": {"method": "r²SCAN+U", "program": "dft", "energy_above_hull_meV_per_atom": 93, "magnetic_order": "ferromagnetic", "kind_of_order_is_decided_in_this_method": false}, "notes_on_the_results": {"notes": ["At Np the calculation gives a quadrupole coupling eQVzz of +95.28 mm/s, from Vzz = +48.7 along c and η = 0, with Vzz in 10²¹ V/m².", "No quadrupole coupling is given as a value, since the f shell may be partly filled, and this calculation can't be relied on for which of its orbitals are filled.", "No hyperfine field is given, since at Np it usually comes mostly from the 5f electrons' orbital moment, which needs spin–orbit coupling.", "The remaining notes are on the crystal's structure and ground state.", "The magnetic order is undecided, since the lowest states are too close to rank with confidence.", "The electrons with a U may settle in several states, and this is the lowest that a search found in this cell."]}, "run_times": {"this_property": ["r²SCAN single point (18 atoms, 48 k-points, spin-polarised): 46 s on 4 vCPUs (Intel Xeon).", "r²SCAN single point (18 atoms, 196 k-points, spin-polarised): 44 s on 16 vCPUs (Intel Xeon).", "r²SCAN single point with electric field gradients (18 atoms, 196 k-points, spin-polarised, 800 eV cutoff): 1.8 min on 16 vCPUs (Intel Xeon).", "Together these used 44 vCPU-minutes."]}}